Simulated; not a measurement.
{"formula": "Ni21Zn2B20", "space_group": "I4/mmm", "property": "vacancy", "of": {"defect": "Ni vacancy", "site": ["Ni", "8j", 0.2403, 0.5, 0], "charge": 0}, "method": {"name": "r²SCAN supercell, relaxed in a fixed cell", "program": "dft", "known_error": "In 25 pure metals the vacancy's energy was 0.3 eV from the measured one on average and up to 1.1 eV off; no alloy or metallic compound was checked, and of magnetic compounds only two oxides, whose O vacancies were 0.3 and 0.9 eV too high."}, "notes": ["It is in a supercell of 86 atoms that repeats every 8.7 Å.", "In the compound the chemical potential of Ni is at most its element's, and wherever it is lower, the vacancy costs less by as much.", "An element's sites are numbered in the order in which the structure lists them."], "values": {"formation_energy_with_its_atom_put_in_its_element_eV": 0.8, "the_same_with_no_atom_moved_eV": 1.01, "element_as": "ferromagnetic fcc Ni (space group Fm-3m)", "change_of_net_moment_muB": 0.0}, "structure": {"cell": {"a": 7.139, "c": 14.147}, "sites": [["Ni", "2a", 0, 0, 0], ["Ni", "4d", 0, 0.5, 0.25], ["Ni", "4e", 0, 0, 0.3615], ["Ni", "8f", 0.25, 0.25, 0.25], ["Ni", "8j", 0.2403, 0.5, 0], ["Ni", "16n", 0, 0.2997, 0.1007], ["Zn", "4e", 0, 0, 0.1896], ["B", "8h", 0.2017, 0.2017, 0], ["B", "16m", 0.2065, 0.2065, 0.3942], ["B", "16n", 0, 0.3003, 0.3453]], "relaxed_in": "r²SCAN", "starting_structure": "a measured one from the Crystallography Open Database"}, "ground_state": {"method": "r²SCAN", "program": "dft", "energy_above_hull_meV_per_atom": 0, "magnetic_order": "none"}, "notes_on_the_results": {"notes": ["Of the sites that DFT relaxed, the cheapest is Ni5.", "Relaxing moves the nearest atoms: 8 B by 0.02 Å inwards on average.", "A learned potential (PET-OMat) gave DFT its first guesses, and found no other low minimum by pushing the atoms around this vacancy. Also relaxed: Ni4, 0.27 eV higher (its largest move is Ni's 0.10 Å); Ni3, 0.34 eV higher (its largest move is Ni's 0.13 Å); Ni6, 0.41 eV higher (its largest move is Zn's 0.25 Å); Ni1, 0.90 eV higher; Ni2, 0.96 eV higher. That comparison is only on the relaxation's coarser k-points."]}, "run_times": {"this_property": ["The learned potential PET-OMat, relaxations of a supercell with a vacancy (85 atoms, 6 defect positions): 1.8 min on 16 vCPUs (AMD EPYC).", "r²SCAN relaxation in a fixed cell, 7 runs (3×3×3 k-mesh): from 34 s (85 atoms, 5 steps) to 2.3 min (86 atoms, 5 steps) on 16 vCPUs (Intel Xeon), summing to 9.2 min.", "r²SCAN single point, 20 runs: from 25 s (85 atoms, 3×3×3 k-mesh) to 8.9 min (85 atoms, 3×3×3 k-mesh, spin-polarised) on 16 vCPUs (Intel Xeon), summing to 41 min.", "r²SCAN single point (43 atoms, 54 k-points): 41 s on 4 vCPUs (Intel Xeon).", "Together these used 14 vCPU-hours.", "Its runs, timed or not, include those on the perfect crystal, but not any shared ones behind its element's energy."]}}